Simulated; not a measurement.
{"formula": "Sc5GaS4", "space_group": "I4/m", "property": "Bader charges", "method": {"name": "r²SCAN, with Bader's analysis of the density", "program": "our DFT code", "known_error": "In our tests on over 100 crystals, our DFT code's and VASP's mean charges of an element differed by 0.01 e in the median, and by about 0.3 e at most, in perchlorates, where our DFT code's match a calculation with all the electrons."}, "notes": ["Sites are numbered by element in the order of the structure's list, and are given only where an element's atoms differ by 0.05 e or more.", "A Bader charge is not an oxidation state: in a salt it's usually smaller, and in an alloy it also counts how the atoms share the space.", "Our own script averages the atoms' charges, and gives any maximum of the density on a bond between two like atoms of a non-metal or metalloid to those atoms.", "Electrons between the atoms, as in an electride, count as an atom's unless the density has a maximum there."], "structure": {"cell": {"a": 8.346, "c": 5.277}, "sites": [["Sc", "2a", 0, 0, 0], ["Sc", "8h", 0.2001, 0.4009, 0], ["Ga", "2b", 0, 0, 0.5], ["S", "8h", 0.1, 0.6981, 0]], "relaxed_in": "r²SCAN", "starting_structure": "a calculated one from the Alexandria database"}, "values": {"mean_charges_e": {"Sc": 1.62, "Ga": -1.84, "S": -1.56}, "charges_of_unlike_sites_e": {"Sc1": 1.57, "Sc2": 1.63}, "mean_basin_volumes_Å3": {"Sc": 11.0, "Ga": 28.0, "S": 25.2}}, "ground_state": {"method": "r²SCAN", "program": "our DFT code", "energy_above_hull_meV_per_atom": 17, "magnetic_order": "none"}, "run_times": {"this_property": ["Our DFT code, r²SCAN single point with Bader charges (10 atoms, 500 k-points): 24 s on 4 vCPUs (AMD EPYC)."]}}